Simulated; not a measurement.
{"formula": "PtSn", "space_group": "P6_3/mmc", "property": "relaxed structure and ground state", "method": {"name": "PBE", "program": "dft", "in_general": "The crystal is relaxed with density functional theory in a plane-wave PAW code, using PBE, a GGA functional, with spin. DFT starts from a learned potential's guess (PET-MAD or PET-OMat) where that lies near the starting structure, and from the starting structure too where the guess goes far. A few collinear magnetic orders are tried wherever a moment survives, and the relaxation keeps the starting symmetry unless such an order lowers it. All this is at 0 K, for perfectly ordered crystals, without zero-point energy, spin–orbit coupling, a Hubbard U or long-range dispersion forces."}, "structure": {"cell": {"a": 4.184, "c": 5.51}, "sites": [["Pt", "2a", 0, 0, 0], ["Sn", "2c", "1/3", "2/3", 0.25]], "relaxed_in": "PBE", "starting_structure": "a measured one from the Crystallography Open Database", "before_relaxation": {"space_group": "P6_3/mmc", "cell": {"a": 4.108, "c": 5.45}, "sites": [["Pt", "2a", 0, 0, 0], ["Sn", "2c", "1/3", "2/3", 0.25]]}}, "values": {"volume_Å3_per_atom": 20.89, "density_g_per_cm3": 12.47, "formation_energy_eV_per_atom": -0.567, "band_gap_eV": 0.0, "magnetic_order": "none"}, "measured": ["Measured at an unlisted temperature: a = 4.108 Å and c = 5.450 Å (Durussel et al., Journal of Alloys and Compounds 215, 175, 1994; COD 1539840). The relaxed volume is 4.9% larger."], "notes_on_the_results": {"notes": ["Relaxed PtSn: space group P6_3/mmc, 4 atoms in the primitive cell, 20.89 Å³ per atom, 12.47 g/cm³", "Neighbours: Pt has 2 Pt at 2.76 Å and 6 Sn at 2.78 Å. Sn has 6 Pt at 2.78 Å. The shortest Sn–Sn distance is 3.66 Å.", "Formation energy: −0.567 eV per atom, from fcc Pt (space group Fm-3m) and grey Sn (space group Fd-3m).", "Magnetism: no moments. No lower state came from starting with parallel spins.", "Band gap (PBE): none, so it is a metal. The density of states at the Fermi level, averaged over about 0.1 eV, is 0.38 per eV per atom."]}, "run_times": {"this_calculation": ["PBE single point, 4 runs (4 atoms): from 3 s (180 k-points, spin-polarised) to 4 s (567 k-points, spin-polarised, light settings) on 4 vCPUs (AMD EPYC), summing to 13 s.", "PBE relaxation, 2 runs (4 atoms): 7 s (567 k-points, 6 steps) and 11 s (3,072 k-points, 5 steps) on 4 vCPUs (AMD EPYC).", "PBE single point with band energies (4 atoms, 700 k-points, bands at 218 k-points): 6 s on 4 vCPUs (AMD EPYC).", "Together these used 2.5 vCPU-minutes."]}}